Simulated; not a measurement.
{"formula": "CsSrF3", "space_group": "Pm-3m", "property": "spin–orbit splittings at the band edges", "method": {"name": "r²SCAN with spin–orbit coupling", "program": "dft", "known_error": "In our tests on 11 semiconductors with no atom heavier than tellurium, r²SCAN's split-off energies were typically 5% under the measured ones (in Carrier and Wei, arXiv:cond-mat/0403409), while its gaps are usually too narrow, and its spin splittings have had only one test against measurement (Sakano et al., arXiv:1205.3005)."}, "notes": ["The bands, and so the gap, were made self-consistent with spin–orbit coupling, with no atom moved.", "The crystal has an inversion, which with time reversal keeps every level twofold, so no band's spins are split.", "The remaining notes are on the crystal's structure and ground state.", "The gap of a halide in r²SCAN is typically 25 to 35% too narrow, by our tests."], "structure": {"cell": {"a": 4.763}, "sites": [["Cs", "1a", 0, 0, 0], ["Sr", "1b", 0.5, 0.5, 0.5], ["F", "3c", 0, 0.5, 0.5]], "relaxed_in": "r²SCAN", "starting_structure": "a calculated one from the Materials Project"}, "values": {"r²SCAN_gap_without_the_coupling_eV": 7.18, "r²SCAN_gap_with_the_coupling_eV": 7.14, "valence_top_at": "Γ", "conduction_bottom_at": "Γ", "valence_spin_splitting_meV": 0, "valence_spin_splitting_coefficient_α_eV_Å": 0, "conduction_spin_splitting_meV": 0, "conduction_spin_splitting_coefficient_α_eV_Å": 0}, "ground_state": {"method": "r²SCAN", "program": "dft", "energy_above_hull_meV_per_atom": 18, "magnetic_order": "none"}, "notes_on_the_results": {"notes": ["Without the coupling, the valence edge at Γ is a threefold level. With it, the second pair of levels there lies under 1 meV lower than the first, and the third 112 meV lower. The closest fit to one threefold level has a split-off energy of 112 meV. That doesn't count as a value, since without the coupling another level lies only 267 meV beyond it, and may be among those pairs.", "Without the coupling, the conduction edge isn't a threefold level that lies clear of the other bands, so it gets no split-off energy."]}, "run_times": {"this_property": ["r²SCAN+SOC single point with band energies (5 atoms, 5×5×5 k-mesh, with a search for the band edges over many further k-points): 6 s on 16 vCPUs (AMD EPYC)."]}}